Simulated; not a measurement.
{"formula": "Cu3Mg(OH)6Cl2", "space_group": "P-3m1", "property": "sound speeds, the Debye temperature, and rough estimates of the thermal conductivity", "method": {"name": "Christoffel's equation for sound, starting from the crystal as relaxed in rev-vdW-DF2", "program": "VASP 6.6.1", "run_in": "rev-vdW-DF2", "by_quantity": ["Debye temperature, longitudinal speed of sound, transverse speed of sound: rev-vdW-DF2, from the elastic constants"], "in_general": "The elastic constants, from strained cells in the ground state's own method, give the speeds and the Debye temperature. Cahill's model gives the conductivity of a glass, and Slack's formula a rough one for the crystal, with no scattering calculated and the anharmonicity guessed from Poisson's ratio. In our test on 51 measured crystals, with r²SCAN's elastic constants, Slack's was typically off by a factor of 2.6, either way. The ground state's own program gives the stresses. Our own scripts fit the elastic constants to them, and apply the published formulas."}, "structure": {"cell": {"a": 6.255, "c": 5.746}, "sites": [["Cu", "3e", 0.5, 0, 0], ["Mg", "1a", 0, 0, 0], ["O", "6i", 0.175, 0.825, 0.1589], ["H", "6i", 0.2013, 0.7987, 0.3236], ["Cl", "2d", "1/3", "2/3", 0.6202]], "relaxed_in": "rev-vdW-DF2", "starting_structure": "a measured one from the Crystallography Open Database"}, "values": {"longitudinal_sound_speed_of_a_polycrystal_in_km/s": 4.96, "shear_sound_speed_of_a_polycrystal_in_km/s": 2.81, "Debye_mean_of_the_sound_speeds_in_km/s": 3.09, "highest_sound_speed_in_any_direction_in_km/s": 5.56, "lowest_sound_speed_in_any_direction_in_km/s": 2.46, "acoustic_impedance_of_a_polycrystal_in_MRayl": 16.4, "Debye_temperature_from_the_elastic_constants_in_K": 416, "least_lattice_thermal_conductivity_at_300_K_by_Cahill's_model_in_W/(m_K)": 1.06, "lattice_thermal_conductivity_at_300_K_by_Slack's_formula_in_W/(m_K)": 2.2}, "notes_on_the_results": {"notes": ["Sound, from the elastic constants by VASP's rev-vdW-DF2: in a polycrystal 4.96 km/s lengthwise and 2.81 in shear, from a bulk modulus of 46.7 GPa, a shear modulus of 26.1 GPa and a density of 3.31 g/cm³. Its acoustic impedance is 16.4 MRayl.", "The three waves' speeds in km/s are 5.56, 3.19 and 2.46 along a; 4.37, 2.47 and 2.47 along c. Over all directions they range from 2.46 to 5.56.", "Debye temperature: 416 K, from a mean speed of 3.09 km/s, which is over the single crystal's directions and weights the slowest waves most.", "Cahill's model gives 1.06 W/(m K) at 300 K for the conductivity that its lattice would have as a glass, which is roughly the least that it could have.", "Slack's formula gives 2.2 W/(m K) at 300 K, for 18 atoms in the primitive cell and a Grüneisen parameter of 1.57, which is only guessed from Poisson's ratio, 0.26. No scattering of phonons was calculated."]}, "run_times": {"this_calculation": ["The learned potential PET-OMat, finite-difference Hessian to precondition DFT's relaxation, 5 runs (18 atoms): 12 to 13 s each on 4 vCPUs (AMD EPYC), summing to 62 s.", "VASP, rev-vdW-DF2 relaxation in a fixed cell for the elastic constants, 5 runs (18 atoms, 810 k-points, spin-polarised): from 11 min (2 steps) to 46 min (4 steps) on 32 vCPUs, summing to 2.6 h.", "VASP, rev-vdW-DF2 single point for the elastic constants (18 atoms, 810 k-points, spin-polarised): 4.4 min on 32 vCPUs (Intel Xeon).", "Together these used 84 vCPU-hours."]}}